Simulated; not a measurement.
{"formula": "Y2HgOsO8", "space_group": "Cmmm", "property": "refractive index and optical absorption", "method": {"name": "r²SCAN by independent particles, moved to HSE06's gap, without excitons, local fields, phonons or spin–orbit coupling", "program": "dft", "known_error": "In our tests on 54 crystals with direct gaps over 1.2 eV, it missed the refractive index measured below the gap by 3% on average, while Abbe numbers were about a quarter too high, and absorption near the edge was often only half the measured."}, "notes": ["If p, d or f levels of Hg and Os form a band edge, spin–orbit coupling mixes them, which can brighten a weak or forbidden transition, though not one that parity forbids, and can shrink the spread between polarisations.", "The onsets share the error of HSE06's gap. In our tests on 13 compounds of Ru, Rh or Os without moments, to which it gave under 2.3 eV, HSE06's gap was always wider than the measured one, by 0.35 eV on average.", "Coordinates of k are in the reciprocal axes of the conventional cell.", "The remaining notes are on the crystal's structure and ground state.", "With spin–orbit coupling a gap in r²SCAN is usually too narrow, so it needn't be nearer the real one than the gap without."], "caution": "Some of these results are doubtful; see the notes after them.", "structure": {"cell": {"a": 6.63, "b": 6.986, "c": 7.228}, "sites": [["Y", "4k", 0, 0, 0.2457], ["Hg", "2b", 0.5, 0, 0], ["Os", "2c", 0.5, 0, 0.5], ["O", "4g", 0.1978, 0, 0], ["O", "4h", 0.2189, 0, 0.5], ["O", "8n", 0, 0.3156, 0.3184]], "relaxed_in": "r²SCAN", "starting_structure": "a calculated one from the Alexandria database"}, "values": {"refractive_index_at_long_wavelengths": 2.81, "electronic_permittivity": 7.97, "refractive_index_at_589_nm": 3.59, "refractive_index_at_589_nm_by_polarisation": {"along a": 3.32, "along b": 3.13, "along c": 4.32}, "birefringence_at_long_wavelengths": 0.682, "birefringence_at_589_nm": 1.19, "abbe_number": null, "onset_of_direct_absorption_at_1_per_μm_eV": 1.5, "onset_above_band_gap_eV": 0.17, "onset_of_direct_absorption_at_10_per_μm_eV": 1.81, "direct_absorption_at_589_nm_per_μm": 21, "efficiency_of_an_ideal_solar_cell_0.5_μm_thick_by_direct_absorption_percent": 27.5}, "ground_state": {"method": "r²SCAN", "program": "dft", "energy_above_hull_meV_per_atom": 44, "magnetic_order": "none"}, "notes_on_the_results": {"notes": ["Every transition is moved up by 0.55 eV, which makes the least direct gap 1.50 eV, as in HSE06. The band gap in HSE06 is 1.34 eV, and without phonons nothing is absorbed between the two.", "The transition across r²SCAN's least direct gap, at the zone-boundary point k = (0.5, 0.5, 0.5), is weak: its Kane energy 2|p|²/m is 0.66 eV, as a mean over polarisations (0.00 along a, 0.00 along b and 2.0 along c). The first transition at that point whose mean Kane energy is 1 eV or more lies 0.66 eV higher.", "Some polarisation reaches 1 per μm at 1.50 eV, and at 1.82 eV all of them do, a spread of 0.32 eV. By axis, it is first reached at 1.63 eV along a, 1.82 eV along b and 1.50 eV along c.", "Up to 9 eV, the mean ε₂, smoothed by 0.1 eV, has peaks of 8.2 at 2.2 eV, 10 at 3.1 eV and 5.5 at 9.0 eV.", "Light of 589 nm lies above the direct gap, so the index there is the real part of a complex one, which we haven't tested and which can change fast with the wavelength. The mean index doesn't rise from 656 nm to 486, where it is 3.50 and 3.16, so it has no Abbe number.", "The mean indices, the absorption, its onsets and the efficiency are from n and k averaged over the three principal polarisations, whose permittivities are the eigenvalues of the complex tensor. The electronic permittivity is the mean of those eigenvalues in the static limit, and so needn't be the mean index squared. At 589 nm the three polarisations have indices of 3.13, 3.32 and 4.32, and coefficients 4πk/λ of 2.3, 3.5 and 58 per μm. Where the polarisations differ much, a real film or powder can be far from their mean, depending on its grains' size and orientation.", "Sunlight (AM1.5G) offers 35.1 mA/cm² above the band gap of 1.34 eV, of which a film 500 nm thick on a mirror, with no reflection at its front, absorbs 28.8 by direct transitions. With only the radiative loss of a perfect absorber with that gap, a film's efficiency would be 27.5%.", "Spin–orbit coupling, which is left out, narrows the least direct gap by 0.15 eV, and may move the onsets by as much.", "The remaining notes are on the crystal's structure and ground state.", "At its size, the gap in r²SCAN is typically 20 to 40% too narrow, by our tests, and can be under half the real one."]}, "run_times": {"this_property": ["HSE06 single point with band energies (12 atoms, 108 k-points, bands at 6 k-points): 30 s on 16 vCPUs (Intel Xeon).", "r²SCAN single point with independent-particle optics (12 atoms, 192 k-points, 48-point k-mesh for the optics, 105 bands, k·p interpolation between the k-points): 25 s on 4 vCPUs (AMD EPYC).", "r²SCAN single point with independent-particle optics (12 atoms, 192 k-points, 1 k-point for the optics, 31 empty bands): 9 s on 4 vCPUs (AMD EPYC).", "Together these used 10 vCPU-minutes."]}}